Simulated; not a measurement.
{"formula": "AcRhPuO6", "space_group": "P312", "property": "magnetic ground state among collinear orders", "method": {"name": "r²SCAN+U (U = 1 eV on Pu)", "program": "dft", "known_error": "Our tests don't give its error for the magnetic order of a compound of Np or Pu, and it can choose the wrong order, or give one to a crystal that really has none."}, "notes": ["The moments are spins alone, and a site's is that within a sphere whose radius is about 0.4 of its atom's shortest bond.", "The values with spin–orbit coupling rest on a further run, with no atom moved and the spins started along c. All the others leave it out. A small change in an actinide's spin doesn't show that the coupling matters little.", "The moments on plutonium are the spins alone, without the orbital moment, which opposes the spin and is usually as large or larger. The real moments on plutonium, and their order, may be quite different, or they may vanish.", "With spin–orbit coupling a gap in r²SCAN+U is usually too narrow, so it needn't be nearer the real one than the gap without."], "caution": "Some of these results are doubtful; see the notes after them.", "structure": {"cell": {"a": 5.293, "c": 5.616}, "sites": [["Rh", "1a", 0, 0, 0], ["Ac", "1d", "1/3", "2/3", 0.5], ["Pu", "1e", "2/3", "1/3", 0], ["O", "6l", 0.3219, 0.021, 0.7917]], "relaxed_in": "r²SCAN+U (U = 1 eV on Pu)", "starting_structure": "a calculated one from the Alexandria database"}, "values": {"magnetic_order": "ferromagnetic", "kind_of_order_is_decided_in_this_method": false, "net_moment_μB_per_formula_unit": 2.0, "magnetisation_T": 0.17, "site_moments_μB": {"Rh": -0.2, "Pu": 2.46, "O": -0.1}, "with_spin_orbit": {"sizes_of_spin_moments_μB": {"Rh": 0.16, "Pu": 2.25}, "net_spin_moment_μB_per_formula_unit": 1.92}, "without_it_on_the_same_k_points": {"sizes_of_spin_moments_μB": {"Rh": 0.2, "Pu": 2.46}, "net_spin_moment_μB_per_formula_unit": 2.0}, "list_of_orders": [{"order": "spins opposed in none of the Pu–Pu pairs at 5.29 Å and all at 5.62 Å", "energy_meV_per_magnetic_atom": -0.3}, {"order": "spins opposed in none of the Pu–Pu pairs at 5.29 Å and half at 5.62 Å", "energy_meV_per_magnetic_atom": -0.1}, {"order": "parallel spins", "energy_meV_per_magnetic_atom": 0}, {"order": "spins opposed in 1/3 of the Pu–Pu pairs at 5.29 Å and none at 5.62 Å", "energy_meV_per_magnetic_atom": 3.1}]}, "ground_state": {"method": "r²SCAN+U", "program": "dft", "energy_above_hull_meV_per_atom": 114}, "notes_on_the_results": {"notes": ["By their coarse meshes of k-points, the list's energies can be several meV off.", "The magnetic order is undecided, since the lowest states are too close to rank with confidence. One of them has opposed spins and no net moment, and the values are for another.", "No state is clearly lower than this one, of those found from seven collinear starts. The list's distances and energies, per Pu, are from rougher runs with fewer k-points, on the structure relaxed from parallel spins. With the full k-points, and relaxed only where that promised a gain, the best other state lies 0.3 meV per Pu lower. That is so slight that parallel spins are shown by convention. The gap depends on the order: in r²SCAN+U and on the same k-points, another state, with opposed spins and no net moment, has a gap that is 0.11 eV wider. The list leaves out further states, from +5.5 up.", "The electrons with a U may settle in several states, and this is the lowest that a search found in this cell. A run that starts from free atoms' orbitals, with high parallel spins, ends instead in a metal. That lies 24 meV per atom above the lowest state that a search of the orbitals finds, with both on a starting guess that a learned potential had relaxed and DFT hadn't."]}}